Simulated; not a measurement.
{"title": "Dissociative adsorption, on bare Au(111): MoCl₅ dissociates at its bond to Cl", "sort": "dissociative adsorption", "process": "Steps of this sort occur in chemical vapour and atomic layer deposition. These molecules and this surface are one of many combinations that were calculated for comparison, and need not be a working process.", "equation": "MoCl₅ → MoCl₄* + Cl*", "notation": "A star marks what is bound to the surface.", "surface": "bare Au(111)", "molecules": ["MoCl₅, molybdenum pentachloride"], "series": [{"series": "on several surfaces: MoCl₅ dissociates at its bond to Cl", "what_changes": "the surface", "here": "bare Au(111)"}, {"series": "on bare Au(111): MCl₅ dissociates at its bond to Cl", "what_changes": "the central atom M", "here": "Mo"}, {"series": "on bare Au(111): a precursor of Mo dissociates at its bond to Cl", "what_changes": "the rest of the precursor", "here": "MoCl₅"}], "method": {"slab": "The slab was cut from the bulk crystal, with 4 atomic layers. The lowest 2 are held at the bulk's places. The cell has r²SCAN+rVV10's own lattice constants. The slab lacks the real face's herringbone reconstruction. For this record DFT relaxed all but the 32 held atoms of the slab's 64 (Au₆₄), in a periodic cell of 11.60 by 11.60 Å at 120° (1.16 nm²) that is 25 Å high.", "dft": "Plane-wave PAW DFT in our DFT code, with a cutoff of 510 eV (around which the plane waves fade out), a 4×4 mesh of k-points shifted from Γ by 0.5 and 0.5 of a step, Gaussian smearing of 0.2 eV and a dipole correction. Each gas is one molecule in a box, at the same cutoff. Structures were converged on r²SCAN+rVV10's own forces, to 0.03 eV/Å unless a doubt says otherwise, by our optimiser, in which a learned potential only chooses the next point. Each energy is then a single point with a search for lower electronic states, magnetic ones included. The values in rev-vdW-DF2 and RPBE are such single points on r²SCAN+rVV10's structures, and not those methods' own minima or saddles. RPBE has no dispersion term, so can put a state that dispersion binds, as it does a large adsorbed molecule, far too high.", "search": "Paths were searched with the potential PET-MAD (PET-MAD-S 1.6, learned from r²SCAN without spin), with D3(BJ) added. From 6 choices of reacting atoms it relaxed 213 poses with the bonds half made, tried to climb from 32 of them to saddles, and drove the bonds from 20 other starts, and found 18 paths, repeats included. The choices were of these sorts: over one Au atom; with the molecule's Mo brought to an Au atom bonded to nine Au, and its Cl to an Au atom bonded to nine Au; with only the ligand brought to an Au atom bonded to nine Au. A second learned potential made 163 further searches for saddles and relaxed 200 poses of the adsorbed gas. 9 of the lowest paths were then tried in DFT. The record gives one that runs downhill from the gas if there is one, and otherwise the lowest, preferring those without side reactions. Each saddle has a negative curvature in DFT, and was followed down on both sides. A lower path, or another reaction altogether, may exist. Any barrier between the gas and the path's start wasn't searched for in DFT.", "zero_point_terms": "They are harmonic, from the vibrations of 7 atoms at and around the reacting bonds, with all the others held. Each is for r²SCAN+rVV10's own states, and needn't suit a method whose value is between others.", "warnings": "The optimiser's points go through the program's interface for dynamics, which can warn of a trajectory's energy whenever the search jumps to an unrelated structure. A real change of electronic state at a given structure shows against its single point, and is then listed as a doubt."}, "known_errors": ["This sort of step missed our check against measurements. Against 10 barriers from the gas to the dissociation of H₂, CH₄ and NH₃ on elemental metals, derived from experiments, r²SCAN+rVV10 was off by 0.34 eV on average (55% of their mean size), and too low in 9. Of 24 differences over 0.3 eV between those cases, r²SCAN+rVV10 had the right sign in 24, and was off by 0.26 eV (35%) on average. Most of the references are for a rigid face, where ours relaxes. That of H₂ on Ru is on the way in from the gas, where ours is a later saddle. No precursor was checked.", "In 97 random steps of this kind, searched with one potential, a second search with twice the tries found a path more than 0.1 eV lower, or one with no barrier, in 16, where barriers averaged 0.9 eV. Three slower ones hadn't ended, and neither search can find a mechanism that wasn't among its routes.", "On our structures, mostly of non-metals, VASP's single points repeated 133 of r²SCAN+rVV10's barriers to 0.008 eV on average (1% of their mean size), and 159 reaction energies to 0.012 eV (1%). A finer k-mesh moved such values by under 0.01 eV on average (under 1%), and by 0.17 eV at most.", "Energies are electronic ones, extrapolated to no smearing, with no zero-point, thermal or entropy terms and no spin–orbit coupling. They hold for this slab and coverage, and the slab's size wasn't varied for this case."], "reacting_bonds": {"site_and_mechanism": "over one Au atom (as the search began, since a pair that it drew together doesn't meet on the path)", "bonds_to_break": ["Mo65–Cl66"], "pairs_that_the_search_drew_together": ["Mo65–Au64", "Cl66–Au64"]}, "outcome": "One saddle was found on the path.", "values": [{"quantity": "barrier", "definition": "The energy of the saddle less that of the path's start.", "eV": {"r²SCAN+rVV10": 0.37, "rev-vdW-DF2": 0.39, "RPBE": 0.37}, "agreement": "The slab's 2 methods with dispersion span 0.02 eV, or 5% of r²SCAN+rVV10's value.", "zero_point_term_to_add_eV": {"r²SCAN+rVV10": 0.0}}, {"quantity": "saddle's energy from the gas", "definition": "The energy of the saddle less that of the reactants apart. It's negative where the saddle lies below the gas's level.", "eV": {"r²SCAN+rVV10": -1.54, "rev-vdW-DF2": -0.69, "RPBE": 1.12}, "agreement": "The slab's 2 methods with dispersion agree on the sign, and span 0.85 eV, or 55% of r²SCAN+rVV10's value. RPBE, without dispersion, has the opposite sign to r²SCAN+rVV10.", "zero_point_term_to_add_eV": {"r²SCAN+rVV10": -0.01}}, {"quantity": "reverse barrier", "definition": "The energy of the saddle less that of the path's end.", "eV": {"r²SCAN+rVV10": 0.06, "rev-vdW-DF2": 0.08, "RPBE": 0.05}, "agreement": "The slab's 2 methods with dispersion span 0.02 eV.", "zero_point_term_to_add_eV": {"r²SCAN+rVV10": 0.0}}, {"quantity": "largest rise", "definition": "Each method's own largest rise from one state to a later one, between the reactants and the products, among the states that it calculated. In r²SCAN+rVV10 it's from the path's start to the saddle.", "eV": {"r²SCAN+rVV10": 0.37, "rev-vdW-DF2": 0.39, "RPBE": 1.12}, "agreement": "The slab's 2 methods with dispersion span 0.02 eV, or 5% of r²SCAN+rVV10's value.", "zero_point_term_to_add_eV": {"r²SCAN+rVV10": 0.0}}, {"quantity": "adsorption energy", "definition": "The energy of the path's start less that of the reactants apart. It's negative where the gas binds, before it reacts. Only places near the reacting sites were searched.", "eV": {"r²SCAN+rVV10": -1.91, "rev-vdW-DF2": -1.08, "RPBE": 0.75}, "agreement": "The slab's 2 methods with dispersion agree on the sign, and span 0.83 eV, or 43% of r²SCAN+rVV10's value. RPBE, without dispersion, has the opposite sign to r²SCAN+rVV10.", "zero_point_term_to_add_eV": {"r²SCAN+rVV10": -0.01}}, {"quantity": "reaction energy", "definition": "The energy of the path's end less that of the reactants apart. It's negative where the step releases energy. The product is the minimum in which this path ends, and may not be the lowest.", "eV": {"r²SCAN+rVV10": -1.6, "rev-vdW-DF2": -0.77, "RPBE": 1.07}, "agreement": "The slab's 2 methods with dispersion agree on the sign, and span 0.83 eV, or 52% of r²SCAN+rVV10's value. RPBE, without dispersion, has the opposite sign to r²SCAN+rVV10.", "zero_point_term_to_add_eV": {"r²SCAN+rVV10": -0.01}}, {"quantity": "reaction energy to the lowest product found", "definition": "The same equation's energy, to the lowest product of a separate search over sites and conformers, which a learned potential proposed and DFT relaxed. No path to that product was calculated. This case's series take this value. Its route or site, before it relaxed: over one Au atom. In it Au64 is bonded to Cl67, Au61, Au60, Au48, Au49, Au59, Au47 and Au36; Mo65 is bonded to Cl66, Cl68, Cl70, Cl69, Au61 and Au62; Cl67 is bonded to Au63, Au64 and Au52.", "eV": {"r²SCAN+rVV10": -1.68, "rev-vdW-DF2": -0.82, "RPBE": 1.05}, "agreement": "The slab's 2 methods with dispersion agree on the sign, and span 0.86 eV, or 51% of r²SCAN+rVV10's value. RPBE, without dispersion, has the opposite sign to r²SCAN+rVV10."}], "rate_constants": {"about": "log₁₀ of rates in s⁻¹ over one saddle at one site, by harmonic transition-state theory. Each takes its method's energies, and r²SCAN+rVV10's quantum vibrations of the atoms that the zero-point terms cover, with those under 50 cm⁻¹ raised to that. The spread is that of the methods with dispersion. It isn't the whole error, since tunnelling, other paths, anharmonic motion and the other atoms' entropy are left out. None is given where a barrier is too low for the theory, or from a molecule that the method binds by under 3kT. They haven't been checked against measurements, and aren't rates of growth or etching.", "tables": [{"of": "From the path's start over the saddle. The molecule can desorb instead, so this doesn't rank gases by how readily they react.", "rates": [{"celsius": 100, "log10_per_second": {"r²SCAN+rVV10": 7.4, "rev-vdW-DF2": 7.1, "RPBE": null}, "spread_in_decades": 0.3}, {"celsius": 200, "log10_per_second": {"r²SCAN+rVV10": 8.5, "rev-vdW-DF2": 8.2, "RPBE": null}, "spread_in_decades": 0.3}, {"celsius": 300, "log10_per_second": {"r²SCAN+rVV10": 9.2, "rev-vdW-DF2": 9.0, "RPBE": null}, "spread_in_decades": 0.2}, {"celsius": 400, "log10_per_second": {"r²SCAN+rVV10": 9.6, "rev-vdW-DF2": 9.5, "RPBE": null}, "spread_in_decades": 0.1}]}, {"of": "Backwards from the path's end over the saddle.", "rates": [{"celsius": 100, "log10_per_second": {"r²SCAN+rVV10": 11.3, "rev-vdW-DF2": 11.0, "RPBE": 11.4}, "spread_in_decades": 0.3}, {"celsius": 200, "log10_per_second": {"r²SCAN+rVV10": 11.4, "rev-vdW-DF2": 11.2, "RPBE": 11.5}, "spread_in_decades": 0.2}, {"celsius": 300, "log10_per_second": {"r²SCAN+rVV10": 11.5, "rev-vdW-DF2": 11.3, "RPBE": 11.6}, "spread_in_decades": 0.2}, {"celsius": 400, "log10_per_second": {"r²SCAN+rVV10": 11.6, "rev-vdW-DF2": 11.5, "RPBE": 11.7}, "spread_in_decades": 0.1}]}]}, "states": {"about": "All of these are r²SCAN+rVV10's, unless a key names another method. An atom's number is its place in the cell, and a bonded neighbour is any atom within about 1.3 times the sum of the covalent radii, which at a saddle can be a mere contact. Energies count from the surface before the step, with any arriving gas far away. An imaginary wavenumber is from DFT's curvature along a direction that the optimiser's model gave, so its size is a lower limit. Atoms' moments are Hirshfeld's. Where a molecule has no bound empty level, its LUMO is a state of its box. A d band's centre is taken from 10 eV below the Fermi level to 5 eV above. The dipole is the whole cell's, and is positive where its positive end is on top.", "in_order": [{"state": "the surface before the step", "is": "a minimum", "bonded_neighbours_Å": {"Au64": "9 Au at 2.90 to 2.92"}, "bader_charges_e": {"Au64": -0.03}, "work_function_eV": 5.26, "d_band_centres_from_the_fermi_level_eV": {"Au64": -3.67}, "dipole_e_Å": -0.01}, {"state": "the arriving gas", "is": "a molecule of MoCl₅", "lengths_Å": {"Mo65–Cl66": 2.24}, "bonded_neighbours_Å": {"Mo65": "Cl70 2.22, Cl69 2.23, Cl66 2.24, Cl68 2.31, Cl67 2.31", "Cl66": "Mo65 2.24"}, "bader_charges_e": {"Mo65": 2.08, "Cl66": -0.39}, "moments_muB": {"molecule": 1.0, "Mo65": 0.79}, "homo_lumo_gap_eV": {"r²SCAN+rVV10": 0.49}}, {"state": "the path's start", "is": "a minimum", "energy_eV": -1.91, "lengths_Å": {"Mo65–Cl66": 2.48, "Mo65–Au64": 2.8, "Cl66–Au64": 3.34}, "bonded_neighbours_Å": {"Au64": "Mo65 2.80, 9 Au at 2.82 to 3.01", "Mo65": "Cl70 2.28, Cl68 2.39, Cl69 2.40, Cl67 2.47, Cl66 2.48, Au64 2.80", "Cl66": "Mo65 2.48, Au49 2.63"}, "bader_charges_e": {"Au64": -0.15, "Mo65": 1.71, "Cl66": -0.5, "sum over the atoms from the gas": -0.72}, "moments_muB": {"cell": 2.54, "Au64": 0.04, "Mo65": 2.05, "Cl66": 0.06}, "work_function_eV": 6.16, "dipole_e_Å": -0.57, "other_bonds_since_the_reactants": "Au49–Cl66, Au52–Cl67, Au59–Cl69 and Au60–Cl68 formed"}, {"state": "the saddle", "is": "a saddle", "energy_eV": -1.54, "lengths_Å": {"Mo65–Cl66": 3.67, "Mo65–Au64": 2.72, "Cl66–Au64": 3.47}, "imaginary_wavenumber_per_cm": 52, "bonded_neighbours_Å": {"Au64": "Mo65 2.72, 9 Au at 2.89 to 3.06", "Mo65": "Cl70 2.25, Cl69 2.29, Cl68 2.42, Cl67 2.44, Au64 2.72, Au59 3.25", "Cl66": "Au49 2.56, Au61 2.59"}, "bader_charges_e": {"Au64": -0.2, "Mo65": 1.67, "Cl66": -0.43, "sum over the atoms from the gas": -0.68}, "moments_muB": {"cell": 2.42, "Au64": 0.06, "Mo65": 1.96, "Cl66": 0.0}, "work_function_eV": 5.95, "dipole_e_Å": -0.44, "other_bonds_since_the_reactants": "Au49–Cl66, Au59–Mo65, Au59–Cl69, Au60–Cl68, Au61–Cl66 and Au63–Cl67 formed"}, {"state": "the path's end", "is": "a minimum", "energy_eV": -1.6, "lengths_Å": {"Mo65–Cl66": 4.39, "Mo65–Au64": 2.66, "Cl66–Au64": 3.99}, "bonded_neighbours_Å": {"Au64": "Mo65 2.66, 9 Au at 2.88 to 3.02", "Mo65": "Cl70 2.25, Cl69 2.30, Cl68 2.43, Cl67 2.43, Au64 2.66, Au59 3.17", "Cl66": "Au50 2.60, Au49 2.70, Au61 2.70"}, "bader_charges_e": {"Au64": -0.22, "Mo65": 1.66, "Cl66": -0.42, "sum over the atoms from the gas": -0.68}, "moments_muB": {"cell": 2.33, "Au64": 0.06, "Mo65": 1.87, "Cl66": 0.0}, "work_function_eV": 5.9, "dipole_e_Å": -0.41, "other_bonds_since_the_reactants": "Au49–Cl66, Au50–Cl66, Au59–Mo65, Au59–Cl69, Au60–Cl68, Au61–Cl66 and Au63–Cl67 formed"}]}, "structures": {"about": "Positions in Å of the reacting groups and the atoms that hold them, with the vacuum along +z. The slab is periodic in its plane, so two bonded atoms may be printed a cell apart. The minima and saddles are r²SCAN+rVV10's.", "the path's start": "Au49 0.02 6.71 13.12; Au50 -1.46 9.24 13.09; Au52 1.51 4.21 13.09; Au59 -2.92 1.63 13.13; Au60 -4.40 4.23 13.13; Au61 -2.95 6.76 13.06; Au63 0.03 1.61 13.07; Au64 -1.50 4.17 12.97; Mo65 -1.80 3.95 15.75; Cl66 -1.00 6.28 15.51; Cl67 0.49 3.09 15.43; Cl68 -4.07 4.70 15.69; Cl69 -2.61 1.69 15.69; Cl70 -1.40 4.11 17.98", "the saddle": "Au49 0.09 6.72 13.11; Au50 -1.47 9.30 13.06; Au52 1.49 4.21 13.08; Au59 -2.94 1.65 13.09; Au60 -4.43 4.22 13.10; Au61 -3.03 6.79 13.09; Au63 0.01 1.65 13.10; Au64 -1.45 4.17 13.10; Mo65 -1.97 3.39 15.66; Cl66 -1.46 6.99 15.13; Cl67 0.21 2.31 15.61; Cl68 -4.14 4.46 15.64; Cl69 -2.98 1.34 15.85; Cl70 -1.41 4.39 17.60", "the path's end": "Au49 0.07 6.65 13.12; Au50 -1.47 9.32 13.10; Au52 1.49 4.20 13.10; Au59 -2.93 1.65 13.10; Au60 -4.43 4.20 13.11; Au61 -3.00 6.72 13.06; Au63 0.02 1.62 13.09; Au64 -1.41 4.18 13.12; Mo65 -1.89 3.30 15.59; Cl66 -1.48 7.65 15.09; Cl67 0.16 2.01 15.62; Cl68 -3.98 4.55 15.62; Cl69 -3.09 1.36 15.90; Cl70 -1.06 4.63 17.19"}, "run_times": ["search for the step's paths with the learned potential PET-MAD and D3(BJ) (70 atoms): 3,154 s on 16 vCPUs (AMD EPYC).", "first guesses at the step's saddles with the learned potential PET-MAD and D3(BJ) (70 atoms): 172 s on 16 vCPUs (Intel Xeon).", "searches for saddles and their ends with a learned potential, and not DFT, 3 runs (70 atoms): 19 to 148 s each on one shared H100.", "turning groups about their bonds, with no energies: 1 s on 4 vCPUs (AMD EPYC).", "relaxations with a learned potential, and not DFT, 2 runs (70 atoms): 19 to 33 s each on one shared H100.", "checks of the proposed structures with the learned potential PET-MAD and D3(BJ), 2 runs (70 atoms): 11 to 179 s each on 8 vCPUs (AMD EPYC).", "r²SCAN+rVV10 relaxation in our DFT code, with the learned potential PET-MAD choosing the steps (64 atoms): 105 s on 16 vCPUs (AMD EPYC).", "r²SCAN+rVV10 single point in our DFT code, with a search for lower electronic states (64 atoms): 550 s on 16 vCPUs (AMD EPYC).", "r²SCAN+rVV10 relaxation of a molecule in our DFT code, with the learned potential PET-MAD choosing the steps (6 atoms): 71 s on 8 vCPUs (AMD EPYC).", "r²SCAN+rVV10 single point of a molecule in our DFT code, with a search for lower electronic states (6 atoms): 48 s on 8 vCPUs (AMD EPYC).", "r²SCAN+rVV10 search for saddles and their ends in our DFT code, with the learned potential PET-MAD choosing the steps (70 atoms): 7,829 s on 32 vCPUs (AMD EPYC).", "r²SCAN+rVV10 single point in our DFT code, with a search for lower electronic states, 11 runs (70 atoms): 566 to 1,353 s each on 32 vCPUs (AMD EPYC, AMD EPYC 9755, Intel Xeon).", "r²SCAN+rVV10 relaxation in our DFT code, with the learned potential PET-MAD choosing the steps, 8 runs (70 atoms): 493 to 1,984 s each on 32 vCPUs (AMD EPYC, AMD EPYC 9755, Intel Xeon).", "search for the lowest product with the learned potential PET-MAD and D3(BJ) (70 atoms): 260 s on 16 vCPUs (Intel Xeon).", "rev-vdW-DF2 single point in our DFT code, with a search for lower electronic states (70 atoms): 413 s on 32 vCPUs (AMD EPYC 9755).", "RPBE single point in our DFT code, with a search for lower electronic states (70 atoms): 545 s on 32 vCPUs (AMD EPYC 9755).", "rev-vdW-DF2 single point of a molecule in our DFT code, with a search for lower electronic states (6 atoms): 30 s on 8 vCPUs (AMD EPYC).", "RPBE single point of a molecule in our DFT code, with a search for lower electronic states (6 atoms): 20 s on 8 vCPUs (AMD EPYC).", "rev-vdW-DF2 single point in our DFT code, with a search for lower electronic states (64 atoms): 309 s on 16 vCPUs (AMD EPYC).", "RPBE single point in our DFT code, with a search for lower electronic states (64 atoms): 490 s on 16 vCPUs (AMD EPYC).", "rev-vdW-DF2 single points on 3 structures in our DFT code, with a search for lower electronic states (70 atoms): 1,217 s on 32 vCPUs (AMD EPYC 9755).", "RPBE single points on 3 structures in our DFT code, with a search for lower electronic states (70 atoms): 1,400 s on 32 vCPUs (Intel Xeon).", "r²SCAN+rVV10 force constants by finite differences in our DFT code, 3 runs (70 atoms): 2,858 to 5,043 s each on 32 vCPUs (AMD EPYC 9755, Intel Xeon).", "r²SCAN+rVV10 force constants by finite differences in our DFT code (6 atoms): 450 s on 8 vCPUs (Intel Xeon).", "r²SCAN+rVV10 force constants by finite differences in our DFT code (64 atoms): 379 s on 16 vCPUs (Intel Xeon)."]}